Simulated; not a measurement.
{"formula": "NiTiO3", "space_group": "R3c", "property": "piezoelectric response", "method": {"name": "r²SCAN+U (U = 2.4 eV on Ni and 1.4 eV on Ti), from the Berry phases and stresses of strained cells, the Born charges and the vibrations at Γ, at 0 K, with those charges from Berry phases, and with the electronic permittivity in HSE06, in its magnetic order", "program": "dft", "known_error": "In our tests of r²SCAN on three crystals like wurtzite, d₃₃ was 2 to 20% from the measured one, and a soft crystal's coefficients, or those whose electrons' and atoms' parts largely cancel, can be much further off; none of those tests was on a magnet."}, "notes": ["Perturbation theory here doesn't take r²SCAN with spin, so the electronic permittivity, on which k² and g rest in part, is HSE06's. In our tests HSE06's electronic permittivity was 5% below the measured one in MnO, and 7 to 25% below PBEsol+U's in four oxides.", "The coefficients are the independent ones of one domain, in Voigt's notation, with x along a and y in the plane of a and b. e is for a held strain, and d for a free crystal.", "The remaining notes are on the crystal's structure and ground state.", "In our tests on oxides of divalent Mn or Ni, the gap in r²SCAN with a U was mostly too narrow, by up to 1.8 eV.", "r²SCAN+U can choose the wrong magnetic order, or give one to a crystal that really has none."], "caution": "The crystal's structure or ground state is in some doubt; see the notes after the results.", "structure": {"cell": {"a": 5.035, "c": 13.815}, "sites": [["Ni", "6a", 0, 0, 0], ["Ti", "6a", 0, 0, 0.2076], ["O", "18b", 0.0374, 0.3465, 0.2683]], "relaxed_in": "r²SCAN+U (U = 2.4 eV on Ni and 1.4 eV on Ti)", "starting_structure": "a calculated one from the Alexandria database"}, "values": {"largest_longitudinal_e_C_per_m2": 2.75, "largest_longitudinal_d_pC_per_N": 16.0, "largest_shear_d_pC_per_N": 32.4, "size_of_hydrostatic_d_pC_per_N": 5.3, "largest_longitudinal_g_mV_m_per_N": 65.9, "largest_thickness_coupling_k2_percent": 12.0, "largest_shear_thickness_coupling_k2_percent": 23.8, "largest_clamped_film_e31f_C_per_m2": 2.27, "largest_harvesting_figure_GPa": 23.1, "e_C_per_m2": {"e15": 2.22, "e22": 0.86, "e31": 0.76, "e33": 1.48}, "d_pC_per_N": {"d15": 30.1, "d22": 6.0, "d31": 0.2, "d33": 4.8}, "elastic_constants_GPa": {"C11": 335, "C12": 148, "C13": 134, "C33": 296, "C44": 77.2, "C14": 8.9}}, "ground_state": {"method": "r²SCAN+U", "program": "dft", "energy_above_hull_meV_per_atom": 10, "magnetic_order": "antiferromagnetic"}, "notes_on_the_results": {"notes": ["The longitudinal e is largest in size along (x, y, z) = (0.00, 0.80, 0.59), at +2.75 C/m². Of that, −0.22 comes from the electrons with the atoms held, and +2.97 from the atoms' shifts.", "A plate's most nearly longitudinal thickness vibration has a coupling k² of up to 12.0%, with the plate's normal along (x, y, z) = (0.00, 0.75, 0.66). Along it, the static permittivity with the cell held is 20.8, and the stiffness against stretching is 295 GPa. A shear thickness vibration's k² is up to 23.8%, with the normal along (x, y, z) = (0.00, −0.99, 0.10). Its motion is along (x, y, z) = (0.00, 0.11, 0.99), with an e of 2.25 C/m² in size and a stiffness at zero field of 75.9 GPa. The static permittivity along that normal is 24.2.", "In a film that its substrate holds in the plane, the transverse coefficient e₃₁,f, which is the charge on its faces for a stretch in the plane, is up to 2.27 C/m² in size, with the film's normal along (x, y, z) = (0.34, 0.77, 0.55). With that normal, e₃₁,f is −2.27 C/m² for a stretch along (x, y, z) = (−0.48, −0.36, 0.80), against −0.92 for one across that. Of the −2.27, +0.33 comes from the electrons with the atoms held, and −2.60 from the atoms' shifts. The harvesting figure e₃₁,f²/ε is up to 23.1 GPa, with the normal along (x, y, z) = (0.79, 0.00, 0.61), where e₃₁,f is 2.24 C/m² in size and the film's relative permittivity is 24.5.", "In size, the largest longitudinal d is 16.0 pC/N, along (x, y, z) = (0.00, 0.84, 0.54). The largest voltage coefficient g of a plate with electrodes on its faces, which is d over the free crystal's permittivity, both along its normal, is 65.9 mV m/N, along (x, y, z) = (0.00, 0.75, 0.66). The largest shear coefficient of any cut is 32.4 pC/N in size, with the field along a, and the shear in a plane that contains the field. The hydrostatic coefficient, which is the polarisation that an equal pressure on all sides gives, is 5.3 pC/N in size. For a field along the polar axis, in whichever sense gives the larger result, the least of the three principal strain coefficients is 0.2 pC/N. That is no further from zero than its error of 0.8 pC/N, so its sign isn't settled.", "For comparison, the crystal was relaxed again and calculated wholly in PBEsol, with a U of 6.2 eV on Ni. Its volume there is 0.6% smaller. That gives a largest longitudinal e of 2.99 C/m² and d of 20.4 pC/N. That relaxation, and any run in PBEsol with phonons or Berry phases, count in this record's times, but not in its values.", "The remaining notes are on the crystal's structure and ground state.", "The crystal lies 10 meV per atom above another structure of this formula, a measured one (COD 9007389) in space group R-3."]}, "run_times": {"this_property": ["r²SCAN+U finite-difference Γ-point phonons with their ground state (10 atoms, 108 k-points, spin-polarised): 6.8 min on 16 vCPUs (AMD EPYC).", "r²SCAN+U single point with Berry-phase polarisation, 16 runs (10 atoms, 5×5×5 k-mesh, spin-polarised): 42 s to 1.9 min each on 4 vCPUs (AMD EPYC), summing to 24 min.", "HSE06 single point (10 atoms, 3×3×3 k-mesh, spin-polarised): 13 s on 16 vCPUs (AMD EPYC).", "HSE06 DFPT permittivity and Born charges with their ground state (10 atoms, 3×3×3 k-mesh, spin-polarised): 3.6 min on 16 vCPUs (AMD EPYC).", "PBEsol+U single point, 2 runs (10 atoms, spin-polarised): 10 s (108 k-points) and 19 s (432 k-points) on 4 vCPUs (AMD EPYC).", "PBEsol+U relaxation (10 atoms, 108 k-points, spin-polarised, 5 steps): 14 s on 4 vCPUs (AMD EPYC).", "PBEsol+U single point with band energies (10 atoms, 432 k-points, bands at 91 k-points, spin-polarised): 11 s on 16 vCPUs (AMD EPYC).", "PBEsol+U single point with band energies, 2 runs (10 atoms, 432 k-points, spin-polarised): 25 s (bands at 60 k-points) and 26 s (bands at 77 k-points) on 4 vCPUs (AMD EPYC).", "PBEsol+U DFPT Γ-point phonons, permittivity and Born charges with their ground state (10 atoms, 162 k-points, spin-polarised): 3.5 min on 16 vCPUs (AMD EPYC).", "PBEsol+U single point with Berry-phase polarisation, 5 runs (10 atoms, 5×5×5 k-mesh, spin-polarised): 29 to 71 s each on 4 vCPUs (AMD EPYC), summing to 5.0 min.", "Together these used 5.9 vCPU-hours."]}}